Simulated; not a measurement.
{"formula": "YRu2Ge2", "space_group": "I4/mmm", "property": "electric field gradients and quadrupole couplings", "method": {"name": "r²SCAN", "program": "dft", "known_error": "In our tests on 74 crystals, 83 quadrupole couplings of various elements lay typically 10% from the measured ones, and within 25% four times in five, though small ones can be far off."}, "notes": ["The gradients are for atoms at rest. Vzz is the tensor's principal value of largest size. A coupling is the size of eQVzz/h, for the isotope's tabulated quadrupole moment Q (Stone, IAEA, INDC(NDS)-0833, 2021)."], "caution": "Some of these results are doubtful; see the notes after them.", "values": {"sites": {"Y": {"Vzz_1e21_V_per_m2": -9.38, "asymmetry": 0.0}, "Ru": {"Vzz_1e21_V_per_m2": 4.53, "asymmetry": 0.0, "isotope": "101Ru", "quadrupole_coupling_size_MHz": 50.4, "highest_NQR_line_MHz": 15.1}, "Ge": {"Vzz_1e21_V_per_m2": 6.98, "asymmetry": 0.0, "Vzz_axis": "along c (towards a neighbouring Ge)", "isotope": "73Ge", "quadrupole_coupling_size_MHz": 33.1, "highest_NQR_line_MHz": 5.51}}}, "structure": {"cell": {"a": 4.244, "c": 9.794}, "sites": [["Y", "2a", 0, 0, 0], ["Ru", "4d", 0, 0.5, 0.25], ["Ge", "4e", 0, 0, 0.3688]], "relaxed_in": "r²SCAN", "starting_structure": "a measured one from the Crystallography Open Database"}, "ground_state": {"method": "r²SCAN", "program": "dft", "energy_above_hull_meV_per_atom": 0, "magnetic_order": "none"}, "notes_on_the_results": {"notes": ["By Löwdin's projections, Ge's p orbital along the axis of Vzz holds 0.91 electrons, and the two across it 1.02 each on average. These counts move charge from anions to cations, so they compare only between sites with like neighbours, and to about 0.03 electron. So small an imbalance says little about the gradient.", "At Y and Ru, a coarser mesh of k-points may change the gradient by up to a quarter, or by 0.04 × 10²¹ V/m² where it is small."]}, "run_times": {"this_property": ["r²SCAN single point with electric field gradients, 2 runs (5 atoms): 10 s (2,025 k-points) and 23 s (4,500 k-points) on 4 vCPUs (AMD EPYC).", "r²SCAN single point (5 atoms, 972 k-points): 7 s on 4 vCPUs (AMD EPYC).", "Together these used 2.7 vCPU-minutes."]}}